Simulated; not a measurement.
{"formula": "Sr3SiP4", "space_group": "Pnma", "property": "effective masses", "method": {"name": "r²SCAN without spin–orbit coupling or phonons, as the bare bands' conductivity masses, averaged over each edge's carriers at 300 K", "program": "The DFT code and BoltzTraP2 26.3.1", "known_error": "In our tests against HSE06 with spin–orbit coupling, r²SCAN's mean masses were 8% off for the electrons of 12 semiconductors and 13% off for the holes of nine, which were mostly too light."}, "notes": ["A carrier's mass is the harmonic mean over directions.", "The distance to the next band is the least at one k-point, among the states within 0.1 eV of the edge.", "Coordinates of k are in the reciprocal axes of the conventional cell.", "The remaining notes are on the crystal's structure and ground state.", "The gap in r²SCAN is typically 20 to 30% too narrow, by our tests."], "caution": "Some of these results are doubtful; see the notes after them.", "values": {"electron_mass_mₑ": 1.3, "electron_masses_by_direction_mₑ": {"along b": 0.81, "along a": 1.7, "along c": 2.2}, "electron_density_of_states_mass_mₑ": 3.3, "effective_density_of_conduction_states_at_300_K_per_cm3": 1.5e+20, "conduction_bottom_at": "near k = (0, 0.22, 0.36)", "distance_to_the_next_conduction_band_eV": 0.0, "hole_mass_mₑ": 0.67, "hole_masses_by_direction_mₑ": {"along b": 0.29, "along c": 1.2, "along a": 4.2}, "hole_density_of_states_mass_mₑ": 1.6, "effective_density_of_valence_states_at_300_K_per_cm3": 5.2e+19, "valence_top_at": "near k = (0.27, 0, 0)", "distance_to_the_next_valence_band_eV": 0.0}, "structure": {"cell": {"a": 8.101, "b": 10.204, "c": 9.522}, "sites": [["Sr", "4c", 0.1668, 0.25, 0.0823], ["Sr", "8d", 0.0408, 0.5482, 0.3106], ["Si", "4c", 0.2705, 0.25, 0.5473], ["P", "4c", 0.0496, 0.25, 0.4073], ["P", "4c", 0.2065, 0.25, 0.7695], ["P", "8d", 0.1247, 0.5461, 0.9676]], "relaxed_in": "r²SCAN", "starting_structure": "a calculated one from the Alexandria database"}, "ground_state": {"method": "r²SCAN", "program": "dft", "energy_above_hull_meV_per_atom": 60, "magnetic_order": "none"}, "notes_on_the_results": {"notes": ["HSE06 puts the valence top at Γ, so the holes' masses may differ from these."]}, "run_times": {"this_property": ["r²SCAN single point with band energies, 7 runs (32 atoms, 3×3×3 k-mesh): from 8 s (bands at 2 k-points) to 69 s (bands at 320 k-points) on 16 vCPUs (AMD EPYC), summing to 5.2 min.", "BoltzTraP2, band interpolation and Boltzmann transport (32 atoms, 11 bands, 606 irreducible k-points): 11 s on 4 vCPUs (AMD EPYC).", "Together these used 83 vCPU-minutes."]}}